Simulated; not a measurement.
{"formula": "ScVO4", "space_group": "Cmcm", "property": "point defect", "of": {"defect": "F on O's site", "site": ["O", "8f", 0, 0.2449, 0.0433]}, "method": {"name": "HSE06 supercell at one k-point, with the atoms held where r²SCAN left them after a search in PBEsol, and corrected for its size", "program": "VASP 6.6.1, with our DFT code for the band gap and the permittivities, and pydefect 0.10.1 for the correction"}, "notes": ["Charges from +1 to −1 were calculated, in a supercell of 72 atoms whose images lie 9.5 Å apart. There, at one mean-value k-point, away from Γ, VASP relaxed eleven defect structures with PBEsol, and then, with r²SCAN, the best at each charge that the defect held. A relaxation stops, often at its first step in the second functional, once it is predicted to gain under 4 meV more in the first or 8 meV in the second, and that gain is counted. One that runs out of steps may have up to 50 meV left. The size correction (after Kumagai and Oba) uses a static permittivity of 12.6 to 14.8 by axis. Of two sites it is on the one that is lowest at a charge of +1, by 0.19 eV in PBEsol. Its other charges were started only there, and on another site its levels may differ.", "Each charge's spin was chosen at a k-point that splits degenerate levels, and in PBEsol unless another came close there, so a higher one may be the true one. Only the nearest neighbours are listed, so longer bonds may be left out.", "The remaining notes are on the crystal's structure and ground state.", "In our tests on thirteen oxides of pentavalent V, the gap in r²SCAN was from 13% narrower than the measured one to 30% wider, and more often wider."], "caution": "Some of these results are doubtful; see the notes after them.", "structure": {"cell": {"a": 5.682, "b": 8.43, "c": 6.518}, "sites": [["Sc", "4a", 0, 0, 0], ["V", "4c", 0, 0.3599, 0.25], ["O", "8f", 0, 0.2449, 0.0433], ["O", "8g", 0.24, 0.9752, 0.25]], "relaxed_in": "r²SCAN", "starting_structure": "a calculated one from the Open Quantum Materials Database"}, "values": {"host_band_gap_eV": 4.63, "stable_charges": [1, 0, -1], "transition_levels": [{"charges": "+1/0", "above_valence_band_eV": 2.97, "below_conduction_band_eV": 1.66}, {"charges": "0/-1", "above_valence_band_eV": 4.44, "below_conduction_band_eV": 0.19}]}, "ground_state": {"method": "r²SCAN", "program": "our DFT code", "energy_above_hull_meV_per_atom": 13, "magnetic_order": "none"}, "notes_on_the_results": {"notes": ["VASP then ran HSE06 on three of the defect's structures and on the perfect cell, with the atoms held. Those are the states that were stable in r²SCAN or might become so, and the hybrid hasn't tested any other charge. The valence-band top is the perfect cell's highest level, moved by r²SCAN's step from its k-point to the true top, and the gap of 4.6 eV is HSE06's by our DFT code.", "As the Fermi level rises through the gap, the defect's charge goes from +1 to 0, then −1. (+1/0) lies 2.97 eV above the valence-band top and 1.66 eV below the conduction-band bottom. (0/−1) lies 4.44 eV above the valence-band top and 0.19 eV below the conduction-band bottom.", "Counting from the valence-band top, the study from r²SCAN's energies, in the same gap, has (+1/0) at 3.35 eV.", "At a charge of +1, it has 1 V at 1.80 Å and 1 Sc at 2.21 Å, where O had 1 V at 1.66 Å and 1 Sc at 2.08 Å. At a charge of 0, with one unpaired electron and 91% of the atoms' spin on one V, it has 1 V at 1.87 Å and 1 Sc at 2.11 Å, where O had 1 V at 1.66 Å and 1 Sc at 2.08 Å. At a charge of −1, with two unpaired electrons and 88% of the atoms' spin on one V, it has 1 V at 1.90 Å and 1 Sc at 2.07 Å, where O had 1 V at 1.66 Å and 1 Sc at 2.08 Å.", "At a charge of −1, HSE06 leaves a force of 3.0 eV/Å, net of any in the perfect cell, on an atom, so that state might gain up to some tenths of an eV by relaxing.", "At a charge of −1 the extra electrons spread widely from each of the search's usual starting structures that settled in PBEsol, whose conduction band lies too low. So three distorted starting structures were relaxed again at a k-point where that band lies 0.16 eV higher. None gave a settled structure with those electrons localised in the gap. A DX centre isn't ruled out.", "In the study in r²SCAN, the last electron at a charge of −1 is bound hardly more deeply, if at all, than one that traps itself in the perfect crystal, which gains 0.39 eV with its self-interaction avoided. So it may belong or pass to the host, and that charge may not be stable. In such a compound of V, HSE06's gap may be too wide as well as too narrow, and the levels' depths err with it.", "The remaining notes are on the crystal's structure and ground state.", "The crystal lies 13 meV per atom above another structure of this formula, a measured one (COD 4501809) in space group I4_1/amd."], "on_the_method": {"known_error": "Twenty donors' levels were 0.13 eV from measured ones on average, but the eight deeper than 0.1 eV were 0.3 off and the worst 1.2."}}, "run_times": {"this_property": ["Our DFT code, r²SCAN single point (12 atoms, 60 k-points): 7 s on 4 vCPUs (AMD EPYC).", "Our DFT code, HSE06 single point with band energies (12 atoms, 45 k-points, bands at 5 k-points): 53 s on 16 vCPUs (AMD EPYC).", "Our DFT code, r²SCAN single point with band energies (12 atoms, 180 k-points, bands at 4 k-points): 8 s on 4 vCPUs (AMD EPYC).", "Our DFT code, r²SCAN DFPT Γ-point phonons, permittivity and Born charges with their ground state (12 atoms, 60 k-points, further k-points of its own for the field's response): 19 s on 16 vCPUs (AMD EPYC).", "pydefect, finite-size charge corrections, 13 runs: 2 to 4 s each on 4 vCPUs, summing to 31 s.", "Its runs, timed or not, include those on the perfect crystal, and the semilocal search for the defect's structures."]}}